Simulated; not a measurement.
{"material": "amorphous Ca₀.₇Al₀.₃O₁.₁₅ on 4H-SiC", "family": "amorphous insulators on GaN and silicon carbide", "design": {"channel": "4H-SiC", "host": "Ca", "guest": "Al", "share": 0.3, "nitrogen": 0}, "what": "one periodic stack of amorphous Ca₀.₇Al₀.₃O₁.₁₅ and 4H-SiC(0001), with two interfaces", "formula": "Al16Ca37C120H24O73Si120", "method": "Quenched from the melt with the learned potential PET-MAD, and partly relaxed in r²SCAN with the channel's inner planes held. The barriers use this stack's line-up, HSE06 edges for the channel, and dielectric-dependent PBE0 edges for the vibrating glass. The channel is two mirrored halves, whose backs are capped with hydrogen and face each other across a gap.", "check_against_measurements": {"summary": "Barriers for holes were compared with 18 photoemission values from three groups, mostly of simple oxides on GaN. A change of insulator within one group's values was 0.63 eV off, against 1.03 eV for predicting no change, but among the metal oxides alone it was hardly better than predicting no change. Barriers for electrons failed the same check (1.6 eV off, no better than no change), and oxynitrides, the interface's own dipole and the other properties are unchecked.", "properties": {"barrier for holes": {"bar": "missed, with an error in a change of 0.63 eV, where 0.5 was allowed and predicting no change gives 1.03", "least_change_taken_as_resolved": "0.65 eV"}}, "failed": {"barrier for electrons": "an error in a change of 1.63 eV, against a bar of 0.50 and 1.60 for predicting no change"}}, "known_limit": "Against 12 measured cases on GaN and SiC, ten of this method's conduction edges were within about 0.8 eV, as often high as low. MgO's was about 3 eV too low, and that of an oxide of Al and Ti 1.5 eV too high. So a change in the barrier for electrons between insulators was no better than predicting none.", "caveats": ["By our own rule, a cell is partly crystallised if its cations' strongest Bragg peak is over half a perfect crystal's. Glassy ones have 0.15 to 0.4 of it, and some lie between.", "The hybrid's gaps of these glasses can miss those of real films by about 2 eV either way. Silica's is 9.9 eV against a measured 8.9 (Afanas'ev and Stesmans, 2000), and MgO's barriers on GaN are 2.3 eV for holes and 0.1 for electrons, against a measured 1.2 and 2.8 (Supardan and colleagues, 2019)."], "quench_ps": 14.1, "partly_crystallised": false, "strongest_bragg_peak_of_the_cations": 0.159, "barriers_ev": {"electrons": -0.666, "holes": 3.224}, "r2scan_gap_at_one_k_point_ev": 1.116, "largest_force_left_ev_angstrom": 0.116, "structure_from_learned_potential": {"lattice_angstrom": [[9.228, 5.328, 0.0], [-9.228, 5.328, 0.0], [0.0, 0.0, 48.973]], "sites_fractional": [["Si", 0.0021, 0.501, 0.5602], ["Si", 0.1655, 0.8354, 0.5595], ["Si", 0.9999, 0.9979, 0.56], ["Si", 0.163, 0.3306, 0.5605], ["Si", 0.3337, 0.6684, 0.5609], ["Si", 0.3341, 0.168, 0.5615], ["Si", 0.496, 0.5012, 0.5604], ["Si", 0.67, 0.8319, 0.5603], ["Si", 0.4996, 0.0001, 0.5595], ["Si", 0.6668, 0.3311, 0.5604], ["Si", 0.8318, 0.6618, 0.5605], ["Si", 0.832, 0.1646, 0.5612], ["C", 0.168, 0.6683, 0.5472], ["C", 0.3334, 0.0018, 0.5469], ["C", 0.1671, 0.166, 0.5475], ["C", 0.3295, 0.4996, 0.5474], ["C", 0.5014, 0.8325, 0.5475], ["C", 0.5004, 0.3344, 0.548], ["C", 0.6659, 0.6644, 0.5471], ["C", 0.8342, 0.0003, 0.5473], ["C", 0.6673, 0.1662, 0.5471], ["C", 0.8334, 0.4972, 0.5472], ["C", 0.997, 0.8309, 0.5468], ["C", 0.998, 0.3318, 0.5474], ["Si", 0.167, 0.6669, 0.5086], ["Si", 0.3333, 0.0007, 0.5085], ["Si", 0.1669, 0.1666, 0.5087], ["Si", 0.3324, 0.5, 0.5087], ["Si", 0.5, 0.8328, 0.5087], ["Si", 0.5, 0.3334, 0.5089], ["Si", 0.6665, 0.6662, 0.5086], ["Si", 0.8335, 0.0002, 0.5086], ["Si", 0.6671, 0.1668, 0.5085], ["Si", 0.8332, 0.4994, 0.5086], ["Si", 0.9991, 0.8328, 0.5084], ["Si", 0.9994, 0.3328, 0.5087], ["C", 0.1667, 0.5, 0.4954], ["C", 0.3333, 0.8333, 0.4954], ["C", 0.1667, 1.0, 0.4954], ["C", 0.3333, 0.3333, 0.4954], ["C", 0.5, 0.6667, 0.4954], ["C", 0.5, 0.1667, 0.4954], ["C", 0.6667, 0.5, 0.4954], ["C", 0.8333, 0.8333, 0.4954], ["C", 0.6667, 1.0, 0.4954], ["C", 0.8333, 0.3333, 0.4954], ["C", 0.0, 0.6667, 0.4954], ["C", 0.0, 0.1667, 0.4954], ["Si", 0.1667, 0.5, 0.4568], ["Si", 0.3333, 0.8333, 0.4568], ["Si", 0.1667, 1.0, 0.4568], ["Si", 0.3333, 0.3333, 0.4568], ["Si", 0.5, 0.6667, 0.4568], ["Si", 0.5, 0.1667, 0.4568], ["Si", 0.6667, 0.5, 0.4568], ["Si", 0.8333, 0.8333, 0.4568], ["Si", 0.6667, 1.0, 0.4568], ["Si", 0.8333, 0.3333, 0.4568], ["Si", 0.0, 0.6667, 0.4568], ["Si", 0.0, 0.1667, 0.4568], ["C", 0.1667, 0.6667, 0.4439], ["C", 0.3333, 0.0, 0.4439], ["C", 0.1667, 0.1667, 0.4439], ["C", 0.3333, 0.5, 0.4439], ["C", 0.5, 0.8333, 0.4439], ["C", 0.5, 0.3333, 0.4439], ["C", 0.6667, 0.6667, 0.4439], ["C", 0.8333, 0.0, 0.4439], ["C", 0.6667, 0.1667, 0.4439], ["C", 0.8333, 0.5, 0.4439], ["C", 0.0, 0.8333, 0.4439], ["C", 0.0, 0.3333, 0.4439], ["Si", 0.1667, 0.6667, 0.4053], ["Si", 0.3333, 0.0, 0.4053], ["Si", 0.1667, 0.1667, 0.4053], ["Si", 0.3333, 0.5, 0.4053], ["Si", 0.5, 0.8333, 0.4053], ["Si", 0.5, 0.3333, 0.4053], ["Si", 0.6667, 0.6667, 0.4053], ["Si", 0.8333, 0.0, 0.4053], ["Si", 0.6667, 0.1667, 0.4053], ["Si", 0.8333, 0.5, 0.4053], ["Si", 0.0, 0.8333, 0.4053], ["Si", 0.0, 0.3333, 0.4053], ["C", 1.0, 0.5, 0.3926], ["C", 0.1667, 0.8333, 0.3926], ["C", 0.0, 0.0, 0.3926], ["C", 0.1667, 0.3333, 0.3926], ["C", 0.3333, 0.6667, 0.3926], ["C", 0.3333, 0.1667, 0.3926], ["C", 0.5, 0.5, 0.3926], ["C", 0.6667, 0.8333, 0.3926], ["C", 0.5, 1.0, 0.3926], ["C", 0.6667, 0.3333, 0.3926], ["C", 0.8333, 0.6667, 0.3926], ["C", 0.8333, 0.1667, 0.3926], ["Si", 1.0, 0.5, 0.3539], ["Si", 0.1667, 0.8333, 0.3539], ["Si", 0.0, 0.0, 0.3539], ["Si", 0.1667, 0.3333, 0.3539], ["Si", 0.3333, 0.6667, 0.3539], ["Si", 0.3333, 0.1667, 0.3539], ["Si", 0.5, 0.5, 0.3539], ["Si", 0.6667, 0.8333, 0.3539], ["Si", 0.5, 1.0, 0.3539], ["Si", 0.6667, 0.3333, 0.3539], ["Si", 0.8333, 0.6667, 0.3539], ["Si", 0.8333, 0.1667, 0.3539], ["C", 0.1667, 0.6667, 0.3411], ["C", 0.3333, 0.0, 0.3411], ["C", 0.1667, 0.1667, 0.3411], ["C", 0.3333, 0.5, 0.3411], ["C", 0.5, 0.8333, 0.3411], ["C", 0.5, 0.3333, 0.3411], ["C", 0.6667, 0.6667, 0.3411], ["C", 0.8333, 0.0, 0.3411], ["C", 0.6667, 0.1667, 0.3411], ["C", 0.8333, 0.5, 0.3411], ["C", 0.0, 0.8333, 0.3411], ["C", 0.0, 0.3333, 0.3411], ["H", 0.1667, 0.6667, 0.3192], ["H", 0.3333, 0.0, 0.3192], ["H", 0.1667, 0.1667, 0.3192], ["H", 0.3333, 0.5, 0.3192], ["H", 0.5, 0.8333, 0.3192], ["H", 0.5, 0.3333, 0.3192], ["H", 0.6667, 0.6667, 0.3192], ["H", 0.8333, 0.0, 0.3192], ["H", 0.6667, 0.1667, 0.3192], ["H", 0.8333, 0.5, 0.3192], ["H", 0.0, 0.8333, 0.3192], ["H", 0.0, 0.3333, 0.3192], ["Si", 0.0011, 0.5022, 0.0003], ["Si", 0.1671, 0.8357, 0.9999], ["Si", 0.9993, 0.9971, 0.0], ["Si", 0.1666, 0.3362, 0.9997], ["Si", 0.335, 0.6707, 0.0018], ["Si", 0.3322, 0.167, 0.9991], ["Si", 0.4989, 0.5041, 0.9986], ["Si", 0.6665, 0.8375, 0.9998], ["Si", 0.5004, 0.0058, 0.0021], ["Si", 0.6732, 0.3413, 0.9987], ["Si", 0.8362, 0.6705, 0.0003], ["Si", 0.8321, 0.1669, 0.999], ["C", 0.1666, 0.6691, 0.0132], ["C", 0.3317, 0.0018, 0.0132], ["C", 0.1658, 0.1683, 0.012], ["C", 0.3333, 0.5012, 0.0132], ["C", 0.5014, 0.8372, 0.0137], ["C", 0.5017, 0.3361, 0.0112], ["C", 0.6677, 0.6697, 0.0118], ["C", 0.8343, 0.0017, 0.0125], ["C", 0.6697, 0.1733, 0.0129], ["C", 0.8361, 0.5043, 0.0128], ["C", 0.0008, 0.8338, 0.0136], ["C", 0.999, 0.3339, 0.0123], ["Si", 0.1663, 0.6671, 0.0516], ["Si", 0.3327, 0.0003, 0.0515], ["Si", 0.1665, 0.1672, 0.051], ["Si", 0.3333, 0.4997, 0.0515], ["Si", 0.5004, 0.8339, 0.0518], ["Si", 0.5003, 0.3337, 0.0506], ["Si", 0.6668, 0.6672, 0.051], ["Si", 0.8335, 0.0004, 0.0512], ["Si", 0.6676, 0.1685, 0.0513], ["Si", 0.8337, 0.5006, 0.0514], ["Si", 0.0, 0.8332, 0.0517], ["Si", 0.9996, 0.3331, 0.0511], ["C", 0.1667, 0.5, 0.0642], ["C", 0.3333, 0.8333, 0.0642], ["C", 0.1667, 1.0, 0.0642], ["C", 0.3333, 0.3333, 0.0642], ["C", 0.5, 0.6667, 0.0642], ["C", 0.5, 0.1667, 0.0642], ["C", 0.6667, 0.5, 0.0642], ["C", 0.8333, 0.8333, 0.0642], ["C", 0.6667, 1.0, 0.0642], ["C", 0.8333, 0.3333, 0.0642], ["C", 0.0, 0.6667, 0.0642], ["C", 0.0, 0.1667, 0.0642], ["Si", 0.1667, 0.5, 0.1028], ["Si", 0.3333, 0.8333, 0.1028], ["Si", 0.1667, 1.0, 0.1028], ["Si", 0.3333, 0.3333, 0.1028], ["Si", 0.5, 0.6667, 0.1028], ["Si", 0.5, 0.1667, 0.1028], ["Si", 0.6667, 0.5, 0.1028], ["Si", 0.8333, 0.8333, 0.1028], ["Si", 0.6667, 1.0, 0.1028], ["Si", 0.8333, 0.3333, 0.1028], ["Si", 0.0, 0.6667, 0.1028], ["Si", 0.0, 0.1667, 0.1028], ["C", 0.1667, 0.6667, 0.1157], ["C", 0.3333, 0.0, 0.1157], ["C", 0.1667, 0.1667, 0.1157], ["C", 0.3333, 0.5, 0.1157], ["C", 0.5, 0.8333, 0.1157], ["C", 0.5, 0.3333, 0.1157], ["C", 0.6667, 0.6667, 0.1157], ["C", 0.8333, 0.0, 0.1157], ["C", 0.6667, 0.1667, 0.1157], ["C", 0.8333, 0.5, 0.1157], ["C", 0.0, 0.8333, 0.1157], ["C", 0.0, 0.3333, 0.1157], ["Si", 0.1667, 0.6667, 0.1543], ["Si", 0.3333, 0.0, 0.1543], ["Si", 0.1667, 0.1667, 0.1543], ["Si", 0.3333, 0.5, 0.1543], ["Si", 0.5, 0.8333, 0.1543], ["Si", 0.5, 0.3333, 0.1543], ["Si", 0.6667, 0.6667, 0.1543], ["Si", 0.8333, 0.0, 0.1543], ["Si", 0.6667, 0.1667, 0.1543], ["Si", 0.8333, 0.5, 0.1543], ["Si", 0.0, 0.8333, 0.1543], ["Si", 0.0, 0.3333, 0.1543], ["C", 1.0, 0.5, 0.167], ["C", 0.1667, 0.8333, 0.167], ["C", 0.0, 0.0, 0.167], ["C", 0.1667, 0.3333, 0.167], ["C", 0.3333, 0.6667, 0.167], ["C", 0.3333, 0.1667, 0.167], ["C", 0.5, 0.5, 0.167], ["C", 0.6667, 0.8333, 0.167], ["C", 0.5, 1.0, 0.167], ["C", 0.6667, 0.3333, 0.167], ["C", 0.8333, 0.6667, 0.167], ["C", 0.8333, 0.1667, 0.167], ["Si", 1.0, 0.5, 0.2057], ["Si", 0.1667, 0.8333, 0.2057], ["Si", 0.0, 0.0, 0.2057], ["Si", 0.1667, 0.3333, 0.2057], ["Si", 0.3333, 0.6667, 0.2057], ["Si", 0.3333, 0.1667, 0.2057], ["Si", 0.5, 0.5, 0.2057], ["Si", 0.6667, 0.8333, 0.2057], ["Si", 0.5, 1.0, 0.2057], ["Si", 0.6667, 0.3333, 0.2057], ["Si", 0.8333, 0.6667, 0.2057], ["Si", 0.8333, 0.1667, 0.2057], ["C", 0.1667, 0.6667, 0.2185], ["C", 0.3333, 0.0, 0.2185], ["C", 0.1667, 0.1667, 0.2185], ["C", 0.3333, 0.5, 0.2185], ["C", 0.5, 0.8333, 0.2185], ["C", 0.5, 0.3333, 0.2185], ["C", 0.6667, 0.6667, 0.2185], ["C", 0.8333, 0.0, 0.2185], ["C", 0.6667, 0.1667, 0.2185], ["C", 0.8333, 0.5, 0.2185], ["C", 0.0, 0.8333, 0.2185], ["C", 0.0, 0.3333, 0.2185], ["H", 0.1667, 0.6667, 0.2404], ["H", 0.3333, 0.0, 0.2404], ["H", 0.1667, 0.1667, 0.2404], ["H", 0.3333, 0.5, 0.2404], ["H", 0.5, 0.8333, 0.2404], ["H", 0.5, 0.3333, 0.2404], ["H", 0.6667, 0.6667, 0.2404], ["H", 0.8333, 0.0, 0.2404], ["H", 0.6667, 0.1667, 0.2404], ["H", 0.8333, 0.5, 0.2404], ["H", 0.0, 0.8333, 0.2404], ["H", 0.0, 0.3333, 0.2404], ["Al", 0.1717, 0.5144, 0.9533], ["Al", 0.5932, 0.5422, 0.7387], ["O", 0.4571, 0.3591, 0.7315], ["O", 0.833, 0.1981, 0.8308], ["O", 0.6463, 0.7907, 0.8832], ["O", 0.9381, 0.1242, 0.6986], ["O", 0.2457, 0.56, 0.9213], ["O", 0.054, 0.4585, 0.8087], ["Ca", 0.4985, 0.3385, 0.8754], ["O", 0.7384, 0.8941, 0.8053], ["Ca", 0.3482, 0.9741, 0.9344], ["Ca", 0.498, 0.3411, 0.9401], ["O", 0.0087, 0.6455, 0.7567], ["Ca", 0.8247, 0.7252, 0.8921], ["O", 0.6914, 0.5561, 0.7693], ["O", 0.3477, 0.7783, 0.7227], ["Ca", 0.6813, 0.0405, 0.7841], ["O", 0.3257, 0.6634, 0.9686], ["O", 0.6667, 0.3243, 0.5946], ["O", 0.1532, 0.3227, 0.594], ["Ca", 0.2331, 0.6622, 0.8255], ["Al", 0.2817, 0.2533, 0.8152], ["O", 0.9824, 0.65, 0.9241], ["O", 0.0976, 0.5194, 0.8773], ["O", 0.6661, 0.9679, 0.7394], ["O", 0.7215, 0.6331, 0.6528], ["O", 0.7072, 0.6063, 0.7112], ["Ca", 0.7241, 0.1128, 0.6878], ["O", 0.1727, 0.831, 0.8287], ["O", 0.6553, 0.8496, 0.9664], ["O", 0.6119, 0.9105, 0.6626], ["Ca", 0.3729, 0.7794, 0.6745], ["O", 0.1919, 0.2674, 0.6664], ["O", 0.248, 0.8344, 0.8941], ["O", 0.9437, 0.2005, 0.7754], ["O", 0.8536, 0.6749, 0.966], ["Ca", 0.4168, 0.4038, 0.6853], ["Al", 0.2631, 0.5344, 0.8868], ["O", 0.5378, 0.002, 0.8389], ["O", 0.0012, 0.9951, 0.5937], ["Ca", 0.8977, 0.0222, 0.7395], ["Ca", 0.1733, 0.9964, 0.6217], ["O", 0.4794, 0.6124, 0.751], ["O", 0.9478, 0.8613, 0.7626], ["O", 0.2542, 0.1379, 0.7855], ["O", 0.1903, 0.4638, 0.7314], ["Ca", 0.4752, 0.8926, 0.8797], ["O", 0.9622, 0.9023, 0.8486], ["O", 0.516, 0.0904, 0.715], ["Al", 0.5199, 0.631, 0.8668], ["O", 0.0088, 0.5058, 0.5936], ["O", 0.508, 0.0142, 0.9691], ["O", 0.3256, 0.1601, 0.9659], ["Ca", 0.6369, 0.4404, 0.814], ["O", 0.2135, 0.5748, 0.6531], ["Ca", 0.5781, 0.6651, 0.7948], ["Ca", 0.1604, 0.6853, 0.6198], ["O", 0.3358, 0.6738, 0.595], ["Ca", 0.3606, 0.0231, 0.8097], ["Al", 0.657, 0.1828, 0.8317], ["Al", 0.651, 0.0042, 0.952], ["O", 0.403, 0.4882, 0.8901], ["O", 0.0279, 0.9193, 0.9162], ["Al", 0.8199, 0.5237, 0.9427], ["O", 0.8124, 0.1483, 0.9657], ["O", 0.3474, 0.1683, 0.9084], ["O", 0.6026, 0.5704, 0.8452], ["Ca", 0.5341, 0.8614, 0.6177], ["Ca", 0.0846, 0.3953, 0.683], ["O", 0.9938, 0.9817, 0.6525], ["Ca", 0.914, 0.4399, 0.8489], ["Ca", 0.9983, 0.154, 0.6208], ["O", 0.697, 0.3709, 0.9652], ["O", 0.1045, 0.2169, 0.8228], ["Ca", 0.2809, 0.345, 0.759], ["O", 0.4961, 0.5138, 0.9656], ["O", 0.9995, 0.9739, 0.9671], ["Ca", 0.9915, 0.9874, 0.8011], ["Al", 0.0847, 0.6685, 0.8936], ["O", 0.3726, 0.663, 0.8599], ["Ca", 0.7482, 0.4769, 0.6792], ["Al", 0.0089, 0.8247, 0.9472], ["Ca", 0.1904, 0.0057, 0.8755], ["O", 0.4252, 0.9699, 0.767], ["O", 0.1609, 0.8417, 0.5925], ["Al", 0.4906, 0.9421, 0.7354], ["O", 0.6939, 0.5042, 0.9168], ["O", 0.3376, 0.1698, 0.5951], ["Al", 0.9895, 0.2711, 0.8091], ["O", 0.3974, 0.4247, 0.8011], ["O", 0.8557, 0.3366, 0.6671], ["Ca", 0.6851, 0.7629, 0.683], ["O", 0.5025, 0.0041, 0.5926], ["Ca", 0.02, 0.451, 0.7603], ["O", 0.6773, 0.326, 0.8517], ["O", 0.6161, 0.2209, 0.7984], ["Ca", 0.1463, 0.1477, 0.9374], ["O", 0.4832, 0.505, 0.5936], ["O", 0.1636, 0.3499, 0.9657], ["O", 0.3451, 0.1883, 0.8417], ["Ca", 0.6323, 0.4827, 0.6183], ["Ca", 0.5063, 0.2095, 0.7555], ["Ca", 0.3061, 0.4832, 0.6207], ["Al", 0.8837, 0.6788, 0.773], ["Ca", 0.1494, 0.8766, 0.741], ["O", 0.833, 0.1644, 0.595], ["Ca", 0.4914, 0.1467, 0.6218], ["O", 0.5593, 0.9478, 0.9216], ["O", 0.3229, 0.9409, 0.6496], ["Ca", 0.4992, 0.6806, 0.9354], ["Ca", 0.3667, 0.0945, 0.6837], ["Ca", 0.8338, 0.8119, 0.6212], ["Ca", 0.7803, 0.9579, 0.848], ["Al", 0.3627, 0.6198, 0.7256], ["O", 0.4393, 0.6165, 0.6942], ["O", 0.8796, 0.6577, 0.8097], ["O", 0.6813, 0.832, 0.5935], ["O", 0.9615, 0.6589, 0.8671], ["Al", 0.9893, 0.7614, 0.8369], ["O", 0.5272, 0.3041, 0.6599], ["O", 0.8251, 0.648, 0.5937], ["O", 0.0092, 0.5029, 0.9664], ["Al", 0.0677, 0.0927, 0.6816], ["O", 0.161, 0.84, 0.9662], ["O", 0.1527, 0.0354, 0.7066], ["Ca", 0.8505, 0.3447, 0.6192]]}, "structure_after_r2scan": {"lattice_angstrom": [[9.228, 5.328, 0.0], [-9.228, 5.328, 0.0], [0.0, 0.0, 48.973]], "sites_fractional": [["Si", 0.0007, 0.499, 0.5598], ["Si", 0.1651, 0.8336, 0.5593], ["Si", 0.9993, 0.9963, 0.5593], ["Si", 0.1625, 0.3292, 0.5599], ["Si", 0.3337, 0.6672, 0.56], ["Si", 0.3333, 0.1663, 0.561], ["Si", 0.4969, 0.5, 0.5597], ["Si", 0.6695, 0.8313, 0.5597], ["Si", 0.499, 0.999, 0.5592], ["Si", 0.6663, 0.3298, 0.5599], ["Si", 0.8318, 0.6613, 0.5601], ["Si", 0.8312, 0.1635, 0.5603], ["C", 0.1671, 0.6667, 0.5472], ["C", 0.3328, 0.0002, 0.5469], ["C", 0.1666, 0.1648, 0.5473], ["C", 0.3297, 0.4982, 0.5473], ["C", 0.5012, 0.8321, 0.5472], ["C", 0.5, 0.3329, 0.5478], ["C", 0.666, 0.664, 0.5469], ["C", 0.8339, 0.9993, 0.547], ["C", 0.6663, 0.1649, 0.5469], ["C", 0.8328, 0.4965, 0.5471], ["C", 0.9971, 0.8297, 0.5467], ["C", 0.9978, 0.3309, 0.5471], ["Si", 0.1668, 0.6666, 0.5084], ["Si", 0.3331, 0.0003, 0.5084], ["Si", 0.1668, 0.1663, 0.5086], ["Si", 0.3324, 0.4997, 0.5085], ["Si", 0.5001, 0.8329, 0.5085], ["Si", 0.5, 0.3331, 0.5087], ["Si", 0.6667, 0.6662, 0.5084], ["Si", 0.8334, 0.0001, 0.5084], ["Si", 0.6669, 0.1666, 0.5083], ["Si", 0.8331, 0.4992, 0.5085], ["Si", 0.9991, 0.8325, 0.5083], ["Si", 0.9993, 0.3327, 0.5085], ["C", 0.1667, 0.5, 0.4954], ["C", 0.3333, 0.8333, 0.4954], ["C", 0.1667, 1.0, 0.4954], ["C", 0.3333, 0.3333, 0.4954], ["C", 0.5, 0.6667, 0.4954], ["C", 0.5, 0.1667, 0.4954], ["C", 0.6667, 0.5, 0.4954], ["C", 0.8333, 0.8333, 0.4954], ["C", 0.6667, 1.0, 0.4954], ["C", 0.8333, 0.3333, 0.4954], ["C", 0.0, 0.6667, 0.4954], ["C", 0.0, 0.1667, 0.4954], ["Si", 0.1667, 0.5, 0.4568], ["Si", 0.3333, 0.8333, 0.4568], ["Si", 0.1667, 1.0, 0.4568], ["Si", 0.3333, 0.3333, 0.4568], ["Si", 0.5, 0.6667, 0.4568], ["Si", 0.5, 0.1667, 0.4568], ["Si", 0.6667, 0.5, 0.4568], ["Si", 0.8333, 0.8333, 0.4568], ["Si", 0.6667, 1.0, 0.4568], ["Si", 0.8333, 0.3333, 0.4568], ["Si", 0.0, 0.6667, 0.4568], ["Si", 0.0, 0.1667, 0.4568], ["C", 0.1667, 0.6667, 0.4439], ["C", 0.3333, 0.0, 0.4439], ["C", 0.1667, 0.1667, 0.4439], ["C", 0.3333, 0.5, 0.4439], ["C", 0.5, 0.8333, 0.4439], ["C", 0.5, 0.3333, 0.4439], ["C", 0.6667, 0.6667, 0.4439], ["C", 0.8333, 0.0, 0.4439], ["C", 0.6667, 0.1667, 0.4439], ["C", 0.8333, 0.5, 0.4439], ["C", 0.0, 0.8333, 0.4439], ["C", 0.0, 0.3333, 0.4439], ["Si", 0.1667, 0.6667, 0.4053], ["Si", 0.3333, 0.0, 0.4053], ["Si", 0.1667, 0.1667, 0.4053], ["Si", 0.3333, 0.5, 0.4053], ["Si", 0.5, 0.8333, 0.4053], ["Si", 0.5, 0.3333, 0.4053], ["Si", 0.6667, 0.6667, 0.4053], ["Si", 0.8333, 0.0, 0.4053], ["Si", 0.6667, 0.1667, 0.4053], ["Si", 0.8333, 0.5, 0.4053], ["Si", 0.0, 0.8333, 0.4053], ["Si", 0.0, 0.3333, 0.4053], ["C", 1.0, 0.5, 0.3926], ["C", 0.1667, 0.8333, 0.3926], ["C", 0.0, 0.0, 0.3926], ["C", 0.1667, 0.3333, 0.3926], ["C", 0.3333, 0.6667, 0.3926], ["C", 0.3333, 0.1667, 0.3926], ["C", 0.5, 0.5, 0.3926], ["C", 0.6667, 0.8333, 0.3926], ["C", 0.5, 1.0, 0.3926], ["C", 0.6667, 0.3333, 0.3926], ["C", 0.8333, 0.6667, 0.3926], ["C", 0.8333, 0.1667, 0.3926], ["Si", 1.0, 0.5, 0.3539], ["Si", 0.1667, 0.8333, 0.3539], ["Si", 0.0, 0.0, 0.3539], ["Si", 0.1667, 0.3333, 0.3539], ["Si", 0.3333, 0.6667, 0.3539], ["Si", 0.3333, 0.1667, 0.3539], ["Si", 0.5, 0.5, 0.3539], ["Si", 0.6667, 0.8333, 0.3539], ["Si", 0.5, 1.0, 0.3539], ["Si", 0.6667, 0.3333, 0.3539], ["Si", 0.8333, 0.6667, 0.3539], ["Si", 0.8333, 0.1667, 0.3539], ["C", 0.1667, 0.6667, 0.3411], ["C", 0.3333, 0.0, 0.3411], ["C", 0.1667, 0.1667, 0.3411], ["C", 0.3333, 0.5, 0.3411], ["C", 0.5, 0.8333, 0.3411], ["C", 0.5, 0.3333, 0.3411], ["C", 0.6667, 0.6667, 0.3411], ["C", 0.8333, 0.0, 0.3411], ["C", 0.6667, 0.1667, 0.3411], ["C", 0.8333, 0.5, 0.3411], ["C", 0.0, 0.8333, 0.3411], ["C", 0.0, 0.3333, 0.3411], ["H", 0.1667, 0.6667, 0.3192], ["H", 0.3333, 0.0, 0.3192], ["H", 0.1667, 0.1667, 0.3192], ["H", 0.3333, 0.5, 0.3192], ["H", 0.5, 0.8333, 0.3192], ["H", 0.5, 0.3333, 0.3192], ["H", 0.6667, 0.6667, 0.3192], ["H", 0.8333, 0.0, 0.3192], ["H", 0.6667, 0.1667, 0.3192], ["H", 0.8333, 0.5, 0.3192], ["H", 0.0, 0.8333, 0.3192], ["H", 0.0, 0.3333, 0.3192], ["Si", 0.9985, 0.5, 0.0003], ["Si", 0.1674, 0.835, 1.0], ["Si", 0.9985, 0.9977, 0.0002], ["Si", 0.1661, 0.3364, 0.9989], ["Si", 0.3333, 0.6686, 0.0009], ["Si", 0.3324, 0.1661, 0.999], ["Si", 0.4992, 0.5027, 0.9986], ["Si", 0.6664, 0.8359, 0.0], ["Si", 0.5, 0.0039, 0.0016], ["Si", 0.6727, 0.3385, 0.9991], ["Si", 0.8361, 0.6684, 0.9999], ["Si", 0.8312, 0.1655, 0.9988], ["C", 0.1657, 0.6674, 0.0127], ["C", 0.3321, 0.0008, 0.013], ["C", 0.1658, 0.1686, 0.0115], ["C", 0.333, 0.5007, 0.0126], ["C", 0.4997, 0.8348, 0.0132], ["C", 0.5015, 0.335, 0.0112], ["C", 0.6683, 0.6685, 0.0115], ["C", 0.8338, 0.0009, 0.0126], ["C", 0.6687, 0.1708, 0.0128], ["C", 0.8353, 0.5032, 0.0129], ["C", 0.0004, 0.8332, 0.0131], ["C", 0.9984, 0.3329, 0.0119], ["Si", 0.1663, 0.6668, 0.0514], ["Si", 0.3329, 0.0001, 0.0515], ["Si", 0.1665, 0.1674, 0.0509], ["Si", 0.3331, 0.4996, 0.0512], ["Si", 0.4998, 0.8332, 0.0516], ["Si", 0.5002, 0.3334, 0.0506], ["Si", 0.6671, 0.667, 0.0509], ["Si", 0.8334, 0.0002, 0.0512], ["Si", 0.6674, 0.1679, 0.0513], ["Si", 0.8337, 0.5006, 0.0515], ["Si", 0.9998, 0.8329, 0.0516], ["Si", 0.9995, 0.3327, 0.051], ["C", 0.1667, 0.5, 0.0642], ["C", 0.3333, 0.8333, 0.0642], ["C", 0.1667, 1.0, 0.0642], ["C", 0.3333, 0.3333, 0.0642], ["C", 0.5, 0.6667, 0.0642], ["C", 0.5, 0.1667, 0.0642], ["C", 0.6667, 0.5, 0.0642], ["C", 0.8333, 0.8333, 0.0642], ["C", 0.6667, 1.0, 0.0642], ["C", 0.8333, 0.3333, 0.0642], ["C", 0.0, 0.6667, 0.0642], ["C", 0.0, 0.1667, 0.0642], ["Si", 0.1667, 0.5, 0.1028], ["Si", 0.3333, 0.8333, 0.1028], ["Si", 0.1667, 1.0, 0.1028], ["Si", 0.3333, 0.3333, 0.1028], ["Si", 0.5, 0.6667, 0.1028], ["Si", 0.5, 0.1667, 0.1028], ["Si", 0.6667, 0.5, 0.1028], ["Si", 0.8333, 0.8333, 0.1028], ["Si", 0.6667, 1.0, 0.1028], ["Si", 0.8333, 0.3333, 0.1028], ["Si", 0.0, 0.6667, 0.1028], ["Si", 0.0, 0.1667, 0.1028], ["C", 0.1667, 0.6667, 0.1157], ["C", 0.3333, 0.0, 0.1157], ["C", 0.1667, 0.1667, 0.1157], ["C", 0.3333, 0.5, 0.1157], ["C", 0.5, 0.8333, 0.1157], ["C", 0.5, 0.3333, 0.1157], ["C", 0.6667, 0.6667, 0.1157], ["C", 0.8333, 0.0, 0.1157], ["C", 0.6667, 0.1667, 0.1157], ["C", 0.8333, 0.5, 0.1157], ["C", 0.0, 0.8333, 0.1157], ["C", 0.0, 0.3333, 0.1157], ["Si", 0.1667, 0.6667, 0.1543], ["Si", 0.3333, 0.0, 0.1543], ["Si", 0.1667, 0.1667, 0.1543], ["Si", 0.3333, 0.5, 0.1543], ["Si", 0.5, 0.8333, 0.1543], ["Si", 0.5, 0.3333, 0.1543], ["Si", 0.6667, 0.6667, 0.1543], ["Si", 0.8333, 0.0, 0.1543], ["Si", 0.6667, 0.1667, 0.1543], ["Si", 0.8333, 0.5, 0.1543], ["Si", 0.0, 0.8333, 0.1543], ["Si", 0.0, 0.3333, 0.1543], ["C", 1.0, 0.5, 0.167], ["C", 0.1667, 0.8333, 0.167], ["C", 0.0, 0.0, 0.167], ["C", 0.1667, 0.3333, 0.167], ["C", 0.3333, 0.6667, 0.167], ["C", 0.3333, 0.1667, 0.167], ["C", 0.5, 0.5, 0.167], ["C", 0.6667, 0.8333, 0.167], ["C", 0.5, 1.0, 0.167], ["C", 0.6667, 0.3333, 0.167], ["C", 0.8333, 0.6667, 0.167], ["C", 0.8333, 0.1667, 0.167], ["Si", 1.0, 0.5, 0.2057], ["Si", 0.1667, 0.8333, 0.2057], ["Si", 0.0, 0.0, 0.2057], ["Si", 0.1667, 0.3333, 0.2057], ["Si", 0.3333, 0.6667, 0.2057], ["Si", 0.3333, 0.1667, 0.2057], ["Si", 0.5, 0.5, 0.2057], ["Si", 0.6667, 0.8333, 0.2057], ["Si", 0.5, 1.0, 0.2057], ["Si", 0.6667, 0.3333, 0.2057], ["Si", 0.8333, 0.6667, 0.2057], ["Si", 0.8333, 0.1667, 0.2057], ["C", 0.1667, 0.6667, 0.2185], ["C", 0.3333, 0.0, 0.2185], ["C", 0.1667, 0.1667, 0.2185], ["C", 0.3333, 0.5, 0.2185], ["C", 0.5, 0.8333, 0.2185], ["C", 0.5, 0.3333, 0.2185], ["C", 0.6667, 0.6667, 0.2185], ["C", 0.8333, 0.0, 0.2185], ["C", 0.6667, 0.1667, 0.2185], ["C", 0.8333, 0.5, 0.2185], ["C", 0.0, 0.8333, 0.2185], ["C", 0.0, 0.3333, 0.2185], ["H", 0.1667, 0.6667, 0.2404], ["H", 0.3333, 0.0, 0.2404], ["H", 0.1667, 0.1667, 0.2404], ["H", 0.3333, 0.5, 0.2404], ["H", 0.5, 0.8333, 0.2404], ["H", 0.5, 0.3333, 0.2404], ["H", 0.6667, 0.6667, 0.2404], ["H", 0.8333, 0.0, 0.2404], ["H", 0.6667, 0.1667, 0.2404], ["H", 0.8333, 0.5, 0.2404], ["H", 0.0, 0.8333, 0.2404], ["H", 0.0, 0.3333, 0.2404], ["Al", 0.1632, 0.5126, 0.9521], ["Al", 0.5933, 0.5301, 0.7396], ["O", 0.4571, 0.348, 0.7327], ["O", 0.8519, 0.1877, 0.8287], ["O", 0.6756, 0.7916, 0.8824], ["O", 0.9425, 0.1188, 0.6984], ["O", 0.2191, 0.5588, 0.9183], ["O", 0.0759, 0.4465, 0.8059], ["Ca", 0.5281, 0.3279, 0.8782], ["O", 0.7564, 0.8822, 0.8036], ["Ca", 0.3475, 0.9626, 0.9341], ["Ca", 0.5059, 0.3403, 0.9411], ["O", 0.9843, 0.6067, 0.7521], ["Ca", 0.8393, 0.6975, 0.893], ["O", 0.6936, 0.5521, 0.7702], ["O", 0.3458, 0.7722, 0.7242], ["Ca", 0.6997, 0.0329, 0.7832], ["O", 0.32, 0.659, 0.9672], ["O", 0.6663, 0.3223, 0.5942], ["O", 0.1531, 0.3211, 0.5936], ["Ca", 0.2456, 0.6399, 0.8284], ["Al", 0.3042, 0.2458, 0.8164], ["O", 0.9879, 0.6258, 0.9214], ["O", 0.1239, 0.5128, 0.8707], ["O", 0.678, 0.9594, 0.7365], ["O", 0.7097, 0.6297, 0.6533], ["O", 0.6963, 0.5912, 0.7106], ["Ca", 0.7282, 0.11, 0.6884], ["O", 0.1865, 0.8088, 0.8243], ["O", 0.6572, 0.8471, 0.9665], ["O", 0.6119, 0.9088, 0.6624], ["Ca", 0.3735, 0.7799, 0.6749], ["O", 0.2166, 0.2541, 0.6716], ["O", 0.2635, 0.8248, 0.8919], ["O", 0.9697, 0.1849, 0.7745], ["O", 0.8581, 0.6711, 0.9649], ["Ca", 0.4456, 0.4192, 0.6847], ["Al", 0.2793, 0.5313, 0.8868], ["O", 0.5591, 0.9895, 0.8374], ["O", 0.9996, 0.9911, 0.5931], ["Ca", 0.9133, 0.0071, 0.7382], ["Ca", 0.1718, 0.9922, 0.621], ["O", 0.4786, 0.6021, 0.7515], ["O", 0.9641, 0.8431, 0.763], ["O", 0.2835, 0.1377, 0.7859], ["O", 0.1944, 0.4556, 0.7313], ["Ca", 0.4961, 0.8877, 0.8792], ["O", 0.987, 0.8953, 0.8448], ["O", 0.5119, 0.0787, 0.716], ["Al", 0.5436, 0.6224, 0.8708], ["O", 0.0053, 0.5008, 0.5934], ["O", 0.5079, 0.0095, 0.9684], ["O", 0.3269, 0.1588, 0.9658], ["Ca", 0.643, 0.4288, 0.8162], ["O", 0.2217, 0.5715, 0.6526], ["Ca", 0.5834, 0.6603, 0.7937], ["Ca", 0.1617, 0.6779, 0.6185], ["O", 0.3369, 0.672, 0.5942], ["Ca", 0.3793, 0.0087, 0.8107], ["Al", 0.6764, 0.1719, 0.8312], ["Al", 0.6533, 0.0012, 0.9522], ["O", 0.4202, 0.4958, 0.8963], ["O", 0.0389, 0.9108, 0.9167], ["Al", 0.8362, 0.5124, 0.9436], ["O", 0.8131, 0.1472, 0.9654], ["O", 0.354, 0.1605, 0.9085], ["O", 0.6221, 0.544, 0.8525], ["Ca", 0.5315, 0.8583, 0.6173], ["Ca", 0.0985, 0.3875, 0.6833], ["O", 0.9937, 0.9839, 0.6513], ["Ca", 0.9281, 0.4382, 0.8451], ["Ca", 0.9942, 0.1498, 0.6189], ["O", 0.6993, 0.3651, 0.9658], ["O", 0.1255, 0.2071, 0.8227], ["Ca", 0.2868, 0.3414, 0.7608], ["O", 0.4979, 0.5116, 0.9654], ["O", 0.9982, 0.9777, 0.9668], ["Ca", 0.0165, 0.9828, 0.7997], ["Al", 0.1057, 0.6503, 0.8938], ["O", 0.4013, 0.6543, 0.8603], ["Ca", 0.7589, 0.4776, 0.6787], ["Al", 0.0098, 0.8328, 0.9495], ["Ca", 0.2007, 0.9964, 0.8767], ["O", 0.4574, 0.9622, 0.7693], ["O", 0.161, 0.8372, 0.5924], ["Al", 0.5002, 0.9347, 0.736], ["O", 0.705, 0.4821, 0.9168], ["O", 0.3356, 0.1664, 0.5948], ["Al", 0.0114, 0.2602, 0.8085], ["O", 0.4165, 0.4215, 0.8032], ["O", 0.8685, 0.3383, 0.6677], ["Ca", 0.6854, 0.7654, 0.6842], ["O", 0.5011, 0.0019, 0.5924], ["Ca", 0.0217, 0.4312, 0.7599], ["O", 0.6961, 0.3095, 0.8524], ["O", 0.6369, 0.2183, 0.7984], ["Ca", 0.156, 0.149, 0.9378], ["O", 0.4872, 0.5032, 0.5931], ["O", 0.1621, 0.3514, 0.9645], ["O", 0.369, 0.1793, 0.8422], ["Ca", 0.6363, 0.4822, 0.6175], ["Ca", 0.4968, 0.1918, 0.7578], ["Ca", 0.3124, 0.4842, 0.6187], ["Al", 0.8866, 0.6583, 0.7734], ["Ca", 0.1353, 0.8338, 0.7362], ["O", 0.8312, 0.163, 0.5943], ["Ca", 0.4898, 0.1451, 0.6214], ["O", 0.5657, 0.941, 0.9213], ["O", 0.3238, 0.9438, 0.6506], ["Ca", 0.5008, 0.6779, 0.9372], ["Ca", 0.366, 0.1003, 0.6847], ["Ca", 0.8289, 0.8107, 0.6207], ["Ca", 0.8014, 0.946, 0.8468], ["Al", 0.3639, 0.6143, 0.7261], ["O", 0.4418, 0.6196, 0.6946], ["O", 0.8913, 0.6284, 0.8099], ["O", 0.6793, 0.8316, 0.5931], ["O", 0.9867, 0.6528, 0.8662], ["Al", 0.0095, 0.749, 0.8355], ["O", 0.5444, 0.3033, 0.6602], ["O", 0.8247, 0.6489, 0.5936], ["O", 0.9997, 0.4982, 0.9658], ["Al", 0.0685, 0.0809, 0.6818], ["O", 0.1614, 0.8389, 0.9661], ["O", 0.1294, 0.9984, 0.7067], ["Ca", 0.8477, 0.34, 0.6189]]}, "definitions": "The barrier for holes is the channel's valence edge less the insulator's, and that for electrons is the insulator's conduction edge less the channel's. By our own rule, the glass's valence edge passes over one filled level for every 20 anions, which in oxides usually puts it 0.2 to 0.7 eV under the highest, and with nitrogen can put it further. Its conduction edge passes over up to as many empty levels that are spread over fewer than ten atoms.", "run_times": ["r²SCAN and HSE06 on the channel's crystal (8 atoms): 8 s on 16 vCPUs (Intel Xeon).", "melt, quench and vibrations of the glass with PET-MAD, 6 runs (116 atoms): 1,738 to 2,181 s each on 4 vCPUs (AMD EPYC, Intel Xeon).", "r²SCAN relaxation of the glass in the DFT code, 6 runs (116 atoms): 203 to 557 s each on 16 vCPUs (Intel Xeon).", "levels of the glass in the DFT code, once with HSE06 and twice with dielectric-dependent PBE0, 6 runs (116 atoms): 279 to 440 s each on 16 vCPUs (AMD EPYC, Intel Xeon).", "melt and quench of the insulator on the channel with PET-MAD, 10 runs (294 atoms): 1,070 to 1,887 s each on 16 vCPUs (AMD EPYC, Intel Xeon).", "r²SCAN relaxation of the stack in the DFT code, 10 runs (390 atoms): 226 to 689 s each on 16 vCPUs (AMD EPYC, Intel Xeon)."]}